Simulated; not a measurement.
{"formula": "Rb2NiPt2Se4", "space_group": "Fmmm", "property": "band gap", "method": {"name": "HSE06, without phonons or spin–orbit coupling, but for the values that name the coupling", "program": "dft", "known_error": "In our tests on eight compounds of Cr, Fe, Co or Ni without moments, HSE06's gap was always wider than the measured one, by 0.5 to 2.3 eV, about as much as it lay above plain r²SCAN's."}, "notes": ["HSE06's band edges were sought on its k-mesh, at points where the ground state's bands lie at or near their edges, and where its own levels pointed to a narrower gap. So a place that symmetry doesn't fix is usually taken from those bands, and is only rough.", "The change that spin–orbit coupling makes to the gap is from HSE06 made self-consistent with it.", "Coordinates of k are in the reciprocal axes of the conventional cell."], "structure": {"cell": {"a": 6.64, "b": 10.534, "c": 13.415}, "sites": [["Rb", "8i", 0, 0, 0.3532], ["Ni", "4a", 0, 0, 0], ["Pt", "8e", 0.25, 0.25, 0], ["Se", "16m", 0, 0.1634, 0.1175]], "relaxed_in": "r²SCAN+rVV10", "starting_structure": "a calculated one from the Open Quantum Materials Database"}, "values": {"band_gap_eV": 1.55, "gap_type": "indirect", "valence_top_at": "zone-boundary point k = (0, 1, 1)", "conduction_bottom_at": "near k = (0.42, 0, 0.99)", "least_direct_gap_eV": 1.72, "least_direct_gap_at": "zone-boundary point k = (0, 1, 1)", "band_gap_with_spin_orbit_eV": 1.54, "least_direct_gap_with_spin_orbit_eV": 1.67}, "ground_state": {"method": "r²SCAN+rVV10", "program": "dft", "energy_above_hull_meV_per_atom": 13, "band_gap_eV": 0.74, "band_gap_with_spin_orbit_eV": 0.69, "magnetic_order": "none"}, "run_times": {"this_property": ["HSE06 single point with band energies, 2 runs (9 atoms): 20 s (3×3×3 k-mesh, bands at 2 k-points) and 49 s (75 k-points, bands at 6 k-points) on 16 vCPUs (Intel Xeon).", "HSE06+SOC single point with band energies (9 atoms, 3×3×3 k-mesh, bands at 2 k-points): 2.3 min on 16 vCPUs (Intel Xeon).", "Together these used 55 vCPU-minutes."]}}